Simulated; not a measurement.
{"formula": "Li8TaNb7O24", "space_group": "R3", "property": "point defect", "of": {"defect": "Ti on Ta's site"}, "method": {"name": "HSE06 supercell at one k-point, with the atoms relaxed from where r²SCAN left them after a search in PBEsol, and corrected for its size, with r²SCAN's changes of energy in a larger supercell of 160 atoms", "program": "VASP 6.6.1, with our DFT code for the band gap and the permittivities, and pydefect 0.10.1 for the correction", "known_error": "Only two deep acceptors' levels were checked, which were 0.06 and 0.13 eV deeper than measured; those tests had no larger supercell and no relaxation in the hybrid."}, "notes": ["Charges from +3 to −1 were calculated, in a supercell of 80 atoms whose images lie 10.3 Å apart. There, at one mean-value k-point, away from Γ, VASP relaxed 29 defect structures with PBEsol, and then, with r²SCAN, the best at each charge that the defect held. A relaxation stops, often at its first step in the second functional, once it is predicted to gain under 4 meV more in the first or 8 meV in the second, and that gain is counted. One that runs out of steps may have up to 50 meV left. The size correction (after Kumagai and Oba) uses a static permittivity of 25 to 40 by axis.", "Where Ti has a partly filled d or f shell, its levels are less sure, since its starting structures and spins are r²SCAN's, and a hybrid too can misplace such a shell.", "But for a few atoms, the crystal's cell is nearly 4 copies of a smaller one. The smaller cell's bands and phonon branches are folded into this one's zone, so a gap may be direct, or a state or mode lie at Γ, only by that folding.", "This Ti has no valence electron left to give once the defect's charge is −1, so at +3 the further holes are on the host's atoms, some of which may have formed a new bond. Only the nearest neighbours are listed, so longer bonds may be left out.", "In such a compound of Nb and Ta, HSE06's gap may be too wide as well as too narrow, and the levels' depths err with it.", "The remaining notes are on the crystal's structure and ground state.", "In a wide-gap oxide of Ti, V, Nb, Ta, Mo or W, the gap in r²SCAN is typically 0 to 15% below the measured edge of absorption, by our tests."], "caution": "Some of these results are doubtful; see the notes after them.", "values": {"host_band_gap_eV": 5.13, "stable_charges": [3, 2, -1], "further_charges_may_be_stable": true, "transition_levels": [{"charges": "+3/+2", "above_valence_band_eV": 1.25, "below_conduction_band_eV": 3.88}, {"charges": "+2/-1", "above_valence_band_eV": 1.36, "below_conduction_band_eV": 3.77}]}, "structure": {"cell": {"a": 10.274, "c": 13.874}, "sites": [["Li", "3a", 0, 0, 0], ["Li", "3a", 0, 0, 0.4978], ["Li", "9b", 0.0001, 0.4999, 0.4984], ["Li", "9b", 0.1666, 0.8326, 0.3323], ["Ta", "3a", 0, 0, 0.7836], ["Nb", "3a", 0, 0, 0.2802], ["Nb", "9b", 0.0021, 0.5017, 0.281], ["Nb", "9b", 0.1666, 0.8334, 0.1135], ["O", "9b", 0.0222, 0.1717, 0.2171], ["O", "9b", 0.022, 0.3508, 0.7168], ["O", "9b", 0.0225, 0.6721, 0.2174], ["O", "9b", 0.0237, 0.8515, 0.7173], ["O", "9b", 0.1494, 0.4777, 0.217], ["O", "9b", 0.1497, 0.6719, 0.7173], ["O", "9b", 0.1616, 0.0185, 0.8834], ["O", "9b", 0.1615, 0.1445, 0.3839]], "relaxed_in": "r²SCAN", "starting_structure": "an ordered model of a disordered alloy, made by putting other elements into a structure from the Materials Project or the Crystallography Open Database and relaxing it with the learned potential PET-OMat"}, "ground_state": {"method": "r²SCAN", "program": "our DFT code", "energy_above_hull_meV_per_atom": 0, "magnetic_order": "none"}, "notes_on_the_results": {"notes": ["VASP then relaxed the perfect cell and five of the defect's structures in HSE06, on the same lattice. The perfect cell's atoms moved by up to 0.03 Å, which gained 0.15 eV, and the defect's structures were given the same moves beforehand. The valence-band top is the perfect cell's highest level, moved by r²SCAN's step from its k-point to the true top. The gap of 5.13 eV is HSE06's by our DFT code on r²SCAN's structure, plus the 0.09 eV by which relaxing widened it at the cell's k-point. These values leave out spin–orbit coupling, which narrows the ground state's gap by 0.05 eV.", "With r²SCAN, VASP also relaxed the states that are stable or nearly so in a larger supercell, of 160 atoms whose images lie 12.7 Å apart, and corrected them likewise. That changed their energies by +0.34 eV at +3, +0.20 eV at +2, +0.11 eV at +1, 0.00 eV at 0 and +0.02 eV at −1. HSE06 wasn't run in that cell, and its energies at those charges are given the same changes. A still larger cell might move a level by up to as much again, either way.", "As the Fermi level rises through the gap, the defect's charge goes from +3 to +2, then −1. (+3/+2) lies 1.25 eV above the valence-band top and 3.88 eV below the conduction-band bottom. (+2/−1) lies 1.36 eV above the valence-band top and 3.77 eV below the conduction-band bottom. It takes more than one electron at once (negative U), and there the charge +1 lies 0.01 eV higher and 0 lies 0.28 eV higher.", "Counting from the valence-band top, the study from r²SCAN's energies, in HSE06's gap of 5.04 eV on r²SCAN's structure, has (+3/+2) at 1.04 eV; (+2/−1) at 1.24 eV.", "At a charge of −1, it has 6 O at 1.85 to 2.13 Å, where Ta had 6 O at 1.89 to 2.09 Å. At a charge of +2, with one unpaired electron and 91% of the atoms' spin on two O, it has 6 O at 1.78 to 2.19 Å, where Ta had 6 O at 1.89 to 2.09 Å, and lies 0.4 Å off the site, and one O atom has moved 1.1 Å off its site. At a charge of +3, it has 5 O at 1.76 to 2.04 Å, where Ta had 6 O at 1.89 to 2.09 Å (of which 1 O is now 2.40 Å away), and lies 0.6 Å off the site, and one O atom has moved 1.5 Å off its site.", "The defect's own relaxation in HSE06 gained 0.05 eV at +3, 0.05 eV at +2, 0.02 eV at +1, 0.04 eV at 0 and 0.01 eV at −1.", "The following capture's numbers are only for information, and aren't settled, since one of its two states isn't counted as stable. At a charge of 0 the defect can capture an electron from the conduction-band bottom, which frees 4.06 eV. The atoms then move, by 2.6 amu^½ Å in mass-weighted distance, and give 1.62 eV to phonons, so the emission peaks at 2.43 eV. Of that relaxation, 0.39 eV is the correction for the cell's size, mostly for the ions' polarisation beyond it. The motion and its forces are only those within the cell. By the forces that set off that motion, the phonons' mean energy is 57 meV, and so the Huang–Rhys factor is 29. That makes the band 0.72 eV wide at half its height in the cold, and 0.80 eV at 300 K. The two states' parabolas cross 0.91 eV up, which is the classical barrier to capture without light. Any error in HSE06's gap passes into these energies. This capture is at the level (0/−1), 1.07 eV above the valence-band top and 4.06 eV below the conduction-band bottom. That isn't among the levels above, since the state at a charge of 0 misses being stable by 0.28 eV where it comes nearest. In that state, with one unpaired electron and 77% of the atoms' spin on one O, it has 6 O at 1.82 to 2.12 Å, where Ta had 6 O at 1.89 to 2.09 Å."]}, "run_times": {"this_property": ["Our DFT code, HSE06 single point with band energies (40 atoms, 3×3×3 k-mesh, bands at 6 k-points): 4.4 min on 16 vCPUs (AMD EPYC).", "Our DFT code, r²SCAN single point with band energies (40 atoms, 54 k-points, bands at 4 k-points): 17 s on 16 vCPUs (AMD EPYC).", "Our DFT code, r²SCAN DFPT Γ-point phonons, permittivity and Born charges with their ground state (40 atoms, 3×3×3 k-mesh, further k-points of its own for the field's response): 2.0 min on 16 vCPUs (AMD EPYC).", "pydefect, finite-size charge corrections, 39 runs: 2 to 3 s each on 4 vCPUs, summing to 91 s.", "Its runs, timed or not, include those on the perfect crystal, and the semilocal search for the defect's structures."]}}